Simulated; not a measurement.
{"formula": "ZrTaMoIr", "space_group": "F-43m", "property": "Bader charges", "method": {"name": "r²SCAN, with Bader's analysis of the density", "program": "our DFT code", "known_error": "In our tests on over 100 crystals, our DFT code's and VASP's mean charges of an element differed by 0.01 e in the median, and by about 0.3 e at most, in perchlorates, where our DFT code's match a calculation with all the electrons."}, "notes": ["A Bader charge is not an oxidation state: in a salt it's usually smaller, and in an alloy it also counts how the atoms share the space.", "Our own script averages the atoms' charges, and gives any maximum of the density on a bond between two like atoms of a non-metal or metalloid to those atoms.", "Electrons between the atoms, as in an electride, count as an atom's unless the density has a maximum there.", "The values leave out spin–orbit coupling."], "values": {"mean_charges_e": {"Zr": 1.55, "Ta": 1.03, "Mo": -0.52, "Ir": -2.07}, "mean_basin_volumes_Å3": {"Zr": 12.3, "Ta": 14.7, "Mo": 18.1, "Ir": 22.9}}, "structure": {"cell": {"a": 6.479}, "sites": [["Zr", "4a", 0, 0, 0], ["Ta", "4b", 0.5, 0.5, 0.5], ["Mo", "4c", 0.25, 0.25, 0.25], ["Ir", "4d", 0.75, 0.75, 0.75]], "relaxed_in": "r²SCAN", "starting_structure": "a calculated one from the Alexandria database"}, "ground_state": {"method": "r²SCAN", "program": "our DFT code", "energy_above_hull_meV_per_atom": 45, "magnetic_order": "none"}, "run_times": {"this_property": ["Our DFT code, r²SCAN single point with Bader charges (4 atoms, 15×15×15 k-mesh): 12 s on 4 vCPUs (AMD EPYC)."]}}